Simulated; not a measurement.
{"formula": "C3H5AgOS2", "space_group": "P2_1/c", "property": "electric field gradients and quadrupole couplings", "method": {"name": "r²SCAN+rVV10", "program": "dft", "known_error": "In our tests on 74 crystals, 83 quadrupole couplings of various elements lay typically 10% from the measured ones, and within 25% four times in five, though small ones can be far off."}, "notes": ["The gradients are for atoms at rest. Vzz is the tensor's principal value of largest size. A coupling is the size of eQVzz/h, for the isotope's tabulated quadrupole moment Q (Stone, IAEA, INDC(NDS)-0833, 2021). A site's number counts its element's sites in the structure's order.", "Our tests had no ²H. Where water or a CH₃, NH₃ or NH₄ group turns, a measured coupling is an average, and can be far smaller.", "The remaining notes are on the crystal's structure and ground state.", "r²SCAN+rVV10 puts Cu's and Ag's filled d levels too high, so such a compound's gap is typically 0.6 to 1.1 eV too narrow, and can close."], "caution": "Some of these results are doubtful; see the notes after them.", "structure": {"cell": {"a": 12.277, "b": 6.184, "c": 7.672, "beta": 104.67}, "sites": [["Ag", "4e", 0.0821, 0.1237, 0.4255], ["H", "4e", 0.3173, 0.5167, 0.6404], ["H", "4e", 0.393, 0.0119, 0.9732], ["H", "4e", 0.4043, 0.6109, 0.2109], ["H", "4e", 0.4924, 0.6633, 0.0654], ["H", "4e", 0.507, 0.6817, 0.763], ["C", "4e", 0.1963, 0.6508, 0.3005], ["C", "4e", 0.3594, 0.6051, 0.5525], ["C", "4e", 0.4463, 0.7621, 0.6541], ["O", "4e", 0.2753, 0.7376, 0.433], ["S", "4e", 0.0971, 0.6665, 0.6943], ["S", "4e", 0.2014, 0.1131, 0.7432]], "relaxed_in": "r²SCAN+rVV10", "starting_structure": "a measured one from the Crystallography Open Database"}, "values": {"sites": {"Ag": {"Vzz_1e21_V_per_m2": 10.7, "asymmetry": 0.38}, "H1": {"Vzz_1e21_V_per_m2": 2.62, "asymmetry": 0.07, "isotope": "2H", "quadrupole_coupling_size_MHz": 0.181, "highest_NQR_line_MHz": 0.139}, "H2": {"Vzz_1e21_V_per_m2": 2.69, "asymmetry": 0.08, "isotope": "2H", "quadrupole_coupling_size_MHz": 0.186, "highest_NQR_line_MHz": 0.143}, "H3": {"Vzz_1e21_V_per_m2": 2.79, "asymmetry": 0.04, "isotope": "2H", "quadrupole_coupling_size_MHz": 0.193, "highest_NQR_line_MHz": 0.146}, "H4": {"Vzz_1e21_V_per_m2": 2.81, "asymmetry": 0.03, "isotope": "2H", "quadrupole_coupling_size_MHz": 0.194, "highest_NQR_line_MHz": 0.147}, "H5": {"Vzz_1e21_V_per_m2": 2.85, "asymmetry": 0.02, "isotope": "2H", "quadrupole_coupling_size_MHz": 0.197, "highest_NQR_line_MHz": 0.149}, "C1": {"Vzz_1e21_V_per_m2": -2.42, "asymmetry": 0.83}, "C2": {"Vzz_1e21_V_per_m2": 5.03, "asymmetry": 0.12}, "C3": {"Vzz_1e21_V_per_m2": 0.7, "asymmetry": 0.39}, "O": {"Vzz_1e21_V_per_m2": 16.0, "asymmetry": 0.38, "Vzz_axis": "at 29° to its shortest bond (to C)", "isotope": "17O", "quadrupole_coupling_size_MHz": 9.93, "highest_NQR_line_MHz": 2.9}, "S1": {"Vzz_1e21_V_per_m2": 17.7, "asymmetry": 0.27, "isotope": "33S", "quadrupole_coupling_size_MHz": 29.6, "highest_NQR_line_MHz": 15.0}, "S2": {"Vzz_1e21_V_per_m2": 17.0, "asymmetry": 0.82, "isotope": "33S", "quadrupole_coupling_size_MHz": 28.6, "highest_NQR_line_MHz": 15.8}}}, "ground_state": {"method": "r²SCAN+rVV10", "program": "dft", "energy_above_hull_meV_per_atom": 168, "magnetic_order": "none"}, "notes_on_the_results": {"notes": ["By Löwdin's projections, O's p orbital along the axis of Vzz holds 1.26 electrons, and the two across it 1.69 each on average. These counts move charge from anions to cations, so they compare only between sites with like neighbours, and to about 0.03 electron. In our tests such counts followed large changes of a gradient, but not always those of about 10%.", "Where the asymmetry is near 1, Vzz's sign and axis say little.", "The remaining notes are on the crystal's structure and ground state.", "Its volume ends 5% smaller than in the measured structure from which it began. The calculation leaves out thermal and zero-point expansion."]}, "run_times": {"this_property": ["r²SCAN+rVV10 single point with electric field gradients (48 atoms, 72 k-points): 21 s on 16 vCPUs (AMD EPYC).", "r²SCAN+rVV10 single point (48 atoms, 72 k-points): 30 s on 16 vCPUs (AMD EPYC).", "Together these used 14 vCPU-minutes."]}}